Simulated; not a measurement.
{"formula": "AcI3", "space_group": "P6_3/m", "property": "refractive index and optical absorption", "method": {"name": "r²SCAN+rVV10 by independent particles, moved to HSE06's gap, without excitons, local fields, phonons or spin–orbit coupling", "program": "dft", "known_error": "In our tests on 54 crystals with direct gaps over 1.2 eV, it missed the refractive index measured below the gap by 3% on average, while Abbe numbers were about a quarter too high, and absorption near the edge was often only half the measured."}, "notes": ["If p, d or f levels of I form a band edge, spin–orbit coupling mixes them, which can brighten a weak or forbidden transition, though not one that parity forbids, and can shrink the spread between polarisations.", "The onsets share the error of HSE06's gap. In our tests on 150 semiconductors to which it gave 1 to 4 eV, HSE06 missed the measured gap by 0.3 eV on average, and was up to about 1 eV too narrow in ionic ones.", "The remaining notes are on the crystal's structure and ground state.", "The gap of a halide in r²SCAN+rVV10 is typically 25 to 35% too narrow, by our tests.", "With spin–orbit coupling a gap in r²SCAN+rVV10 is usually too narrow, so it needn't be nearer the real one than the gap without."], "caution": "Some of these results are doubtful; see the notes after them.", "values": {"refractive_index_at_long_wavelengths": 2.17, "electronic_permittivity": 4.73, "refractive_index_at_589_nm": 2.26, "refractive_index_at_589_nm_by_polarisation": {"across c": 2.24, "along c": 2.29}, "birefringence_at_long_wavelengths": 0.042, "birefringence_at_589_nm": 0.047, "abbe_number": 19, "onset_of_direct_absorption_at_1_per_μm_eV": 4.23, "onset_above_band_gap_eV": 0.51, "onset_of_direct_absorption_at_10_per_μm_eV": 4.74, "direct_absorption_at_589_nm_per_μm": 0, "efficiency_of_an_ideal_solar_cell_0.5_μm_thick_by_direct_absorption_percent": 0.0}, "structure": {"cell": {"a": 8.85, "c": 4.931}, "sites": [["Ac", "2c", "1/3", "2/3", 0.25], ["I", "6h", 0.3823, 0.0855, 0.25]], "relaxed_in": "r²SCAN+rVV10", "starting_structure": "a calculated one from the Alexandria database"}, "ground_state": {"method": "r²SCAN+rVV10", "program": "dft", "energy_above_hull_meV_per_atom": 0, "magnetic_order": "none"}, "notes_on_the_results": {"notes": ["Every transition is moved up by 0.47 eV, which makes the least direct gap 3.73 eV, as in HSE06. That is also its band gap.", "The transition across r²SCAN+rVV10's least direct gap, at Γ, is forbidden or nearly so: its Kane energy 2|p|²/m is under 0.01 eV. The first transition at that point whose mean Kane energy is 1 eV or more lies 1.46 eV higher.", "Direct absorption that is under 1 per μm, but can still matter in a thick piece, begins at the least direct gap of 3.73 eV.", "Some polarisation reaches 1 per μm at 4.22 eV, and at 4.40 eV all of them do, a spread of 0.18 eV. By axis, it is first reached at 4.22 eV across c and 4.40 eV along c.", "Up to 11 eV, the mean ε₂, smoothed by 0.1 eV, has a peak of 10 at 6.5 eV.", "Spin–orbit coupling, which is left out, narrows the least direct gap by 0.42 eV, and may move the onsets by as much."]}, "run_times": {"this_property": ["HSE06 single point with band energies (8 atoms, 36 k-points, bands at 2 k-points): 20 s on 32 vCPUs (AMD EPYC).", "r²SCAN+rVV10 single point with independent-particle optics, 2 runs (8 atoms, 96 k-points): 34 s (1 k-point for the optics, 46 empty bands) and 13 min (80 empty bands, k·p interpolation between the k-points) on 4 vCPUs (AMD EPYC).", "Together these used 66 vCPU-minutes."]}}